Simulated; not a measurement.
{"formula": "Ti3Sn2O10", "space_group": "Cmm2", "property": "Seebeck coefficient against doping and temperature", "of": {"carriers": "holes"}, "method": {"name": "Boltzmann equation at a constant relaxation time, on HSE06's bands with spin–orbit coupling, as our own script fitted them to its levels and r²SCAN's", "program": "The DFT code and BoltzTraP2 26.3.1", "known_error": "In our only tests with gaps over 1 eV in r²SCAN, on three oxides and TiCoSb, whose gaps reach 2.2 eV, it fell short of all 14 measured coefficients, typically by a third. Our checks add no k-points between the lines that a note describes, so a value can occasionally be off by several times what they show, above all where many bands cross near an edge, as in a supercell."}, "notes": ["Each mass is that of one parabolic band with as many holes and the same conductivity or Seebeck coefficient.", "The values without an axis are for grains of all orientations side by side.", "While one sign of carrier conducts, the coefficient depends on how the relaxation time changes with energy, and not on its length. The second set of values has scattering in proportion to the density of states, which in doped crystals missed measurements by more, nearly always falling short, and sometimes had the wrong sign.", "The highest power factor is sought among the dopings of 10¹⁷ to 10²¹ per cm³ that give the coefficient the carriers' own sign, and leave the Fermi level within 0.5 eV of the gap.", "Doping only moves the Fermi level in the static crystal's bands, which is crude at 10²¹ per cm³. Phonon drag and polarons are left out, and whether the crystal can be so doped or so heated isn't calculated.", "The remaining notes are on the crystal's structure and ground state.", "The gap in r²SCAN is typically 20 to 30% too narrow, by our tests."], "values": {"net_doping_per_cm3": [1e+18, 1e+19, 1e+20, 1e+21], "seebeck_coefficient_microvolt_per_K": {"300 K": [560, 363, 175, 51], "600 K": [651, 453, 259, 96], "900 K": [705, 506, 311, 134]}, "seebeck_coefficient_with_scattering_by_density_of_states_microvolt_per_K": {"300 K": [520, 323, 138, 15], "600 K": [599, 402, 208, 52], "900 K": [649, 451, 255, 83]}, "seebeck_coefficient_by_axis_microvolt_per_K": {"a": {"300 K": [569, 371, 182, 59], "600 K": [659, 461, 267, 107], "900 K": [715, 517, 321, 144]}, "b": {"300 K": [565, 368, 178, 52], "600 K": [651, 453, 259, 99], "900 K": [705, 507, 311, 135]}, "c": {"300 K": [531, 334, 148, 25], "600 K": [625, 427, 235, 42], "900 K": [667, 468, 272, 78]}}, "conductivity_over_relaxation_time_1e18_per_ohm_m_s": {"300 K": [0.015, 0.15, 1.4, 12], "600 K": [0.013, 0.13, 1.3, 11], "900 K": [0.012, 0.12, 1.1, 9.8]}, "conductivity_over_relaxation_time_by_axis_1e18_per_ohm_m_s": {"a": {"300 K": [0.018, 0.18, 1.8, 15], "600 K": [0.017, 0.17, 1.7, 15], "900 K": [0.016, 0.16, 1.6, 14]}, "b": {"300 K": [0.018, 0.18, 1.8, 14], "600 K": [0.016, 0.16, 1.6, 13], "900 K": [0.015, 0.15, 1.4, 12]}, "c": {"300 K": [0.008, 0.079, 0.67, 5.2], "600 K": [0.0058, 0.058, 0.54, 3.7], "900 K": [0.0044, 0.044, 0.42, 2.9]}}, "fermi_level_below_the_valence_band_top_eV": {"300 K": [-0.11, -0.05, 0.03, 0.19], "600 K": [-0.27, -0.15, -0.02, 0.17], "900 K": [-0.45, -0.27, -0.09, 0.15]}, "conductivity_mass_in_electron_masses": {"300 K": [1.9, 1.9, 2.0, 2.4], "600 K": [2.2, 2.2, 2.2, 2.6], "900 K": [2.4, 2.4, 2.5, 2.9]}, "seebeck_mass_in_electron_masses": {"300 K": [1.7, 1.7, 1.7, 1.7], "600 K": [1.7, 1.7, 1.7, 1.7], "900 K": [1.7, 1.7, 1.7, 1.7]}, "highest_power_factor_over_relaxation_time_1e10_W_per_m_K2_s": {"300 K": 4.4, "600 K": 11, "900 K": 18}, "doping_at_that_power_factor_per_cm3": {"300 K": 2e+20, "600 K": 4e+20, "900 K": 7e+20}, "seebeck_coefficient_at_that_power_factor_microvolt_per_K": {"300 K": 144, "600 K": 149, "900 K": 157}, "gap_of_these_bands_eV": 3.4}, "structure": {"cell": {"a": 6.591, "b": 6.597, "c": 15.296}, "sites": [["Ti", "2a", 0, 0, 0], ["Ti", "2a", 0, 0, 0.192], ["Ti", "2a", 0, 0, 0.3916], ["Ti", "2a", 0, 0, 0.591], ["Ti", "2b", 0, 0.5, 0.0917], ["Ti", "2b", 0, 0.5, 0.6894], ["Sn", "2a", 0, 0, 0.791], ["Sn", "2b", 0, 0.5, 0.2893], ["Sn", "2b", 0, 0.5, 0.4926], ["Sn", "2b", 0, 0.5, 0.8946], ["O", "4d", 0.297, 0, 0.3909], ["O", "4d", 0.2999, 0, 0.1869], ["O", "4d", 0.2999, 0, 0.5951], ["O", "4d", 0.3011, 0, 0.9993], ["O", "4d", 0.3088, 0, 0.7879], ["O", "4e", 0, 0.1876, 0.2906], ["O", "4e", 0, 0.1877, 0.4907], ["O", "4e", 0, 0.1913, 0.8978], ["O", "4e", 0, 0.1941, 0.0935], ["O", "4e", 0, 0.1994, 0.6858]], "relaxed_in": "r²SCAN", "starting_structure": "a calculated one from the Materials Project"}, "ground_state": {"method": "r²SCAN", "program": "dft", "energy_above_hull_meV_per_atom": 36, "magnetic_order": "none"}, "notes_on_the_results": {"notes": ["The bands are r²SCAN's, corrected by a fit to HSE06's own levels at 37 k-points. Near the edges the fit misses a point that is left out of it by about 4 meV, on average.", "The bands have a gap of 3.40 eV, against a gap of 2.20 eV in r²SCAN with spin–orbit coupling.", "The sums count the calculated bands' states within 1.2 eV of the band edges, with BoltzTraP2's limit on the Fermi function's argument (fd._FD_XMAX) set to 60. For the second set, our script finds the mean squared velocity at each energy in bins of 0.005 meV, on up to eight randomly shifted k-meshes.", "BoltzTraP2 interpolated the bands from 306 k-points that symmetry leaves distinct, and misses further points near the edges by about 1 meV. The crystal's lattice planes lie up to 15.3 Å apart, so each k-point near a band edge was put on a line of 16 across the zone, at right angles to those planes. As a check, the sums were repeated with lines of half as many, and with a Fourier series that is smoother from one line to the next, each time with other random shifts. That changes the given tables of Seebeck coefficients and conductivities by 3% or less, with a coefficient's size taken as at least 86 μV/K and at most 500."]}, "run_times": {"this_property": ["r²SCAN+SOC single point with band energies, 4 runs (30 atoms, 32 k-points): from 34 s (bands at 7 k-points) to 89 s (bands at 55 k-points) on 16 vCPUs (AMD EPYC), summing to 3.9 min.", "Gaussian-process model of a hybrid's correction to the bands, 3 runs: 1 to 2 s each on 4 vCPUs (AMD EPYC), summing to 4 s.", "HSE06+SOC single point with band energies, 5 runs (30 atoms, 16 k-points, bands at 6 k-points, light settings): 2.3 to 3.0 min each on 32 vCPUs (AMD EPYC), summing to 14 min.", "r²SCAN+SOC single point with band energies, 5 runs (30 atoms, 32 k-points, bands at 49 k-points): 90 s to 8.4 min each on 16 vCPUs (Intel Xeon), summing to 21 min.", "BoltzTraP2, band interpolation and Boltzmann transport, 3 runs (30 atoms, 46 bands): from 38 s (169 irreducible k-points) to 66 s (306 irreducible k-points) on 4 vCPUs (Intel Xeon), summing to 2.7 min.", "Together these used 14 vCPU-hours."]}}